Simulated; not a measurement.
{"formula": "HfTaN3", "space_group": "Pnma", "property": "band gap", "method": {"name": "HSE06, without phonons or spin–orbit coupling, but for the values that name the coupling", "program": "dft", "known_error": "In our tests on 27 semiconductors to which it gave under 1 eV, HSE06 missed the measured gap by 0.2 eV on average."}, "notes": ["The change that spin–orbit coupling makes to the gap is from HSE06 made self-consistent with it."], "structure": {"cell": {"a": 5.712, "b": 3.074, "c": 12.029}, "sites": [["Hf", "4c", 0.1575, 0.25, 0.2033], ["Ta", "4c", 0.2548, 0.25, 0.9507], ["N", "4c", 0.0304, 0.25, 0.3986], ["N", "4c", 0.1432, 0.25, 0.7844], ["N", "4c", 0.3713, 0.25, 0.5629]], "relaxed_in": "r²SCAN", "starting_structure": "a calculated one from the Alexandria database"}, "values": {"band_gap_eV": 0.53, "gap_type": "direct", "valence_top_at": "Γ", "conduction_bottom_at": "Γ", "least_direct_gap_eV": 0.53, "band_gap_with_spin_orbit_eV": 0.55, "least_direct_gap_with_spin_orbit_eV": 0.55}, "ground_state": {"method": "r²SCAN", "program": "dft", "energy_above_hull_meV_per_atom": 68, "band_gap_eV": 0.2, "band_gap_with_spin_orbit_eV": 0.23, "magnetic_order": "none"}, "notes_on_the_results": {"notes": ["The coupling changes the ground state's gap by at most a third, and on average narrows its direct gaps by under a third of the least one, so the bands are taken not to be inverted by it."]}, "run_times": {"this_property": ["HSE06 single point with band energies, 6 runs (20 atoms): from 23 s (32 k-points, bands at 2 k-points) to 68 s (135 k-points, bands at 3 k-points) on 16 vCPUs (AMD EPYC), summing to 4.4 min.", "HSE06 single point, 3 runs (20 atoms): from 22 s (32 k-points) to 61 s (135 k-points) on 16 vCPUs (AMD EPYC), summing to 2.0 min.", "HSE06+SOC single point with band energies, 2 runs (20 atoms, 64 k-points): 3.0 min (bands at 1 k-point) and 4.3 min (bands at 4 k-points) on 32 vCPUs (AMD EPYC).", "Together these used 5.6 vCPU-hours."]}}